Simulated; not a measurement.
{"formula": "NbO2", "space_group": "I4_1/a", "property": "Seebeck coefficient against doping and temperature", "of": {"carriers": "electrons"}, "method": {"name": "Boltzmann equation at a constant relaxation time, on HSE06's bands with spin–orbit coupling, as our own script fitted them to its levels and r²SCAN's", "program": "The DFT code and BoltzTraP2 26.3.1", "known_error": "In our tests on 16 doped crystals with gaps under 1 eV in r²SCAN, it missed 66 measured coefficients by 20 μV/K in the median, and nine in ten by under 70."}, "notes": ["BoltzTraP2 interpolated the bands from 122 k-points that symmetry leaves distinct, and misses further points near the edges by about 1 meV.", "Each mass is that of one parabolic band with as many electrons and the same conductivity or Seebeck coefficient. Those are of the electrons alone, and count the undoped crystal's own among them.", "The values without an axis are for grains of all orientations side by side.", "While one sign of carrier conducts, the coefficient depends on how the relaxation time changes with energy, and not on its length. The second set of values has scattering in proportion to the density of states, which in doped crystals missed measurements by more, nearly always falling short, and sometimes had the wrong sign.", "Doping only moves the Fermi level in the static crystal's bands, which is crude at 10²¹ per cm³. Phonon drag and polarons are left out, and whether the crystal can be so doped or so heated isn't calculated.", "The remaining notes are on the crystal's structure and ground state.", "A crystal with this formula and space group has been made, but this one began from another, predicted structure, and needn't have the same arrangement of atoms."], "caution": "Some of these results are doubtful; see the notes after them.", "structure": {"origin_choice": 2, "cell": {"a": 9.688, "c": 5.991}, "sites": [["Nb", "16f", 0.0115, 0.0078, 0.2767], ["O", "16f", 0.1027, 0.4012, 0.0078], ["O", "16f", 0.1094, 0.3851, 0.4868]], "relaxed_in": "r²SCAN", "starting_structure": "a calculated one from the Open Quantum Materials Database"}, "values": {"net_doping_per_cm3": [1e+18, 1e+19, 1e+20, 1e+21], "seebeck_coefficient_microvolt_per_K": {"300 K": [-542, -347, -176, -60], "600 K": [-660, -463, -272, -113], "900 K": [-705, -526, -330, -155]}, "seebeck_coefficient_with_scattering_by_density_of_states_microvolt_per_K": {"300 K": [-441, -250, -100, -30], "600 K": [-567, -370, -188, -57], "900 K": [-629, -438, -247, -85]}, "seebeck_coefficient_by_axis_microvolt_per_K": {"a": {"300 K": [-541, -346, -176, -60], "600 K": [-659, -462, -271, -112], "900 K": [-713, -525, -330, -154]}, "c": {"300 K": [-546, -352, -180, -63], "600 K": [-666, -468, -277, -115], "900 K": [-674, -529, -334, -156]}}, "conductivity_over_relaxation_time_1e18_per_ohm_m_s": {"300 K": [0.035, 0.35, 3.4, 31], "600 K": [0.033, 0.33, 3.2, 30], "900 K": [0.032, 0.3, 3.0, 27]}, "conductivity_over_relaxation_time_by_axis_1e18_per_ohm_m_s": {"a": {"300 K": [0.043, 0.43, 4.2, 38], "600 K": [0.04, 0.4, 3.9, 35], "900 K": [0.038, 0.36, 3.6, 32]}, "c": {"300 K": [0.019, 0.19, 1.9, 19], "600 K": [0.019, 0.19, 1.9, 18], "900 K": [0.019, 0.18, 1.8, 16]}}, "undoped_seebeck_coefficient_microvolt_per_K": {"900 K": -605}, "undoped_seebeck_coefficient_with_scattering_by_density_of_states_microvolt_per_K": {"900 K": -715}, "undoped_seebeck_coefficient_by_axis_microvolt_per_K": {"a": {"900 K": -751}, "c": {"900 K": -204}}, "undoped_conductivity_over_relaxation_time_1e18_per_ohm_m_s": {"900 K": 0.0082}, "undoped_conductivity_over_relaxation_time_by_axis_1e18_per_ohm_m_s": {"a": {"900 K": 0.009}, "c": {"900 K": 0.0065}}, "undoped_carriers_of_each_sign_per_cm3": {"900 K": 2.4e+17}, "fermi_level_above_the_conduction_band_bottom_eV": {"300 K": [-0.09, -0.02, 0.05, 0.21], "600 K": [-0.25, -0.12, 0.0, 0.19], "900 K": [-0.43, -0.25, -0.07, 0.16]}, "conductivity_mass_in_electron_masses": {"300 K": [0.81, 0.81, 0.82, 0.9], "600 K": [0.86, 0.86, 0.87, 0.95], "900 K": [0.94, 0.94, 0.95, 1.0]}, "seebeck_mass_in_electron_masses": {"300 K": [1.5, 1.5, 1.7, 2.0], "600 K": [1.8, 1.8, 1.9, 2.1], "900 K": [2.0, 2.0, 2.0, 2.1]}, "highest_power_factor_over_relaxation_time_1e10_W_per_m_K2_s": {"300 K": 13, "600 K": 38, "900 K": 64}, "doping_at_that_power_factor_per_cm3": {"300 K": 4e+20, "600 K": 7e+20, "900 K": 1e+21}, "seebeck_coefficient_at_that_power_factor_microvolt_per_K": {"300 K": -98, "600 K": -130, "900 K": -155}, "with_a_coefficient_of_at_least_100_microvolt_per_K": {"highest_power_factor_over_relaxation_time_1e10_W_per_m_K2_s": {"300 K": 13}, "doping_at_that_power_factor_per_cm3": {"300 K": 4e+20}, "seebeck_coefficient_at_that_power_factor_microvolt_per_K": {"300 K": -100}}, "gap_of_these_bands_eV": 1.27}, "ground_state": {"method": "r²SCAN", "program": "dft", "energy_above_hull_meV_per_atom": 0, "magnetic_order": "none"}, "notes_on_the_results": {"notes": ["The bands are r²SCAN's, corrected by a fit to HSE06's own levels at 36 k-points. Near the edges the fit misses a point that is left out of it by about 6 meV, on average.", "The bands have a gap of 1.27 eV, against a gap of 0.50 eV in r²SCAN with spin–orbit coupling.", "Within 0.3 eV of their bottom, the conduction bands have minima at Γ (one valley), at Γ (one valley, 0.03 eV higher), at Γ (one valley, 0.05 eV higher) and at Γ (one valley, 0.07 eV higher).", "The undoped crystal's own electrons and holes change the coefficient by 10 μV/K or more up to 10¹⁸ per cm³ at 900 K, and the second set's often at heavier doping and lower temperature too. Those values hang on the gap, and on giving electrons and holes the same relaxation time.", "The undoped values hang on the gap, and the coefficient above all on the assumption that electrons and holes have the same relaxation time. At 300 and 600 K the gap is too wide for the sums to give them.", "The highest power factor is sought among the dopings of 10¹⁷ to 10²¹ per cm³ that give the coefficient the carriers' own sign, and leave the Fermi level within 0.5 eV of the gap. At 900 K it is still rising at one of those limits. At 300 K its coefficient is under 100 μV/K in size, so the carriers' own conduction of heat would leave a poor thermoelectric.", "The remaining notes are on the crystal's structure and ground state.", "At its size, the gap in r²SCAN is typically 20 to 40% too narrow, by our tests, and can be under half the real one."]}, "run_times": {"this_property": ["r²SCAN+SOC single point with band energies, 5 runs (24 atoms, 81 k-points): from 18 s (bands at 6 k-points) to 50 s (bands at 63 k-points) on 16 vCPUs (AMD EPYC), summing to 2.8 min.", "Gaussian-process model of a hybrid's correction to the bands, 3 runs: 1 to 2 s each on 4 vCPUs, summing to 4 s.", "HSE06+SOC single point with band energies, 5 runs (24 atoms, 3×3×3 k-mesh, bands at 6 k-points, light settings): 80 s to 1.8 min each on 32 vCPUs (AMD EPYC), summing to 7.7 min.", "BoltzTraP2, band interpolation and Boltzmann transport (24 atoms, 9 bands, 122 irreducible k-points): 4 s on 4 vCPUs (Intel Xeon).", "BoltzTraP2, band interpolation and search for valleys (24 atoms, 9 bands, 122 irreducible k-points): 2 s on 4 vCPUs (Intel Xeon).", "Together these used 4.9 vCPU-hours."]}}